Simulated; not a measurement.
{"formula": "Na5CeSe4", "space_group": "Immm", "property": "effective masses", "method": {"name": "r²SCAN+rVV10 without spin–orbit coupling or phonons, as the bare bands' conductivity masses, averaged over each edge's carriers at 300 K", "program": "The DFT code and BoltzTraP2 26.3.1"}, "notes": ["A carrier's mass is the harmonic mean over directions.", "The distance to the next band is the least at one k-point, among the states within 0.1 eV of the edge.", "The moments are held in their order, which a real crystal may have lost at 300 K. Another order, even of nearly the same energy, can halve or double a heavy mass.", "Values are capped at 50 mₑ. A heavier mass is only rough, and the interpolation's noise can make it far too light.", "The remaining notes are on the crystal's structure and ground state.", "r²SCAN leaves the 4f electron of trivalent Ce at the Fermi level, which can make an insulator a metal. A partly filled 4f shell has several states in r²SCAN, and a calculation can end in one that is up to 0.1 eV per atom above the lowest.", "r²SCAN+rVV10 can choose the wrong magnetic order, or give one to a crystal that really has none."], "caution": "Some of these results are doubtful; see the notes after them.", "structure": {"cell": {"a": 4.437, "b": 7.897, "c": 15.857}, "sites": [["Na", "2a", 0, 0, 0], ["Na", "8l", 0, 0.2301, 0.3237], ["Ce", "2d", 0.5, 0, 0.5], ["Se", "4h", 0, 0.2541, 0.5], ["Se", "4j", 0.5, 0, 0.3049]], "relaxed_in": "r²SCAN+rVV10", "starting_structure": "a calculated one from the Alexandria database"}, "values": {"electron_mass_mₑ": 21, "electron_masses_by_direction_mₑ": {"along a": 7.2, "along c": "over 50", "along b": "over 50"}, "electron_density_of_states_mass_mₑ": 19, "effective_density_of_conduction_states_at_300_K_per_cm3": 2.1e+21, "distance_to_the_next_conduction_band_of_its_spin_eV": 0.0, "hole_mass_mₑ": "over 50", "hole_masses_by_direction_mₑ": {"along a": 45, "along c": "over 50", "along b": "over 50"}, "hole_density_of_states_mass_mₑ": 17, "effective_density_of_valence_states_at_300_K_per_cm3": 1.8e+21, "distance_to_the_next_valence_band_of_its_spin_eV": 1.23}, "ground_state": {"method": "r²SCAN+rVV10", "program": "dft", "energy_above_hull_meV_per_atom": 55, "magnetic_order": "antiferromagnetic", "kind_of_order_is_decided_in_this_method": false}, "notes_on_the_results": {"notes": ["Electrons: 7.16 mₑ along a, 330 along c and 1000 along b, with a harmonic mean of 20.9. Their density-of-states mass, with all bands and valleys, is 19.0 mₑ. At the edge's own wavevector, the next band of its spin lies 0.05 eV higher. Among the states within 0.1 eV of the edge, that vertical distance falls to zero.", "Holes: 45.3 mₑ along a, 9800 along c and 37000 along b, with a harmonic mean of 140. Their density-of-states mass, with all bands and valleys, is 17.2 mₑ. At the edge's own wavevector, the next band of its spin lies 1.68 eV lower. Among the states within 0.1 eV of the edge, that vertical distance falls to about 1.23 eV.", "The gap of these bands, 1.04 eV, is well under HSE06's, 2.93, so their edges may be other states than the real ones, or have other shapes.", "The conduction band may be cerium's 4f, which r²SCAN misplaces.", "The magnetic cell is twice as large as the crystal's primitive cell. That folds the bands, so the next band can be the same one, brought from another wavevector.", "The remaining notes are on the crystal's structure and ground state.", "The magnetic order is undecided, since the lowest states are too close to rank with confidence.", "Beside the open 4f shell of trivalent Ce, the gap in r²SCAN+rVV10 usually opens at the 4f levels, and one of this size was typically a third of HSE06's in our tests."], "on_the_method": {"known_error": "We have no test on magnets or on bands as narrow as its electrons' and holes', whose masses depend strongly on the functional, and whose real carriers often hop as small polarons."}}, "run_times": {"this_property": ["r²SCAN+rVV10 single point with band energies, 6 runs (20 atoms, 120 k-points, spin-polarised): from 28 s (bands at 2 k-points) to 3.0 min (bands at 320 k-points) on 16 vCPUs, summing to 7.7 min.", "BoltzTraP2, band interpolation and Boltzmann transport (20 atoms, 10 bands, 150 irreducible k-points): 4 s on 4 vCPUs (Intel Xeon).", "Together these used 2.1 vCPU-hours."]}}